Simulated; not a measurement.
{"formula": "ScHfZnIn", "space_group": "P4mm", "property": "a calculation that gave no result", "of": {"calculation": "magnetocrystalline anisotropy", "settings": {"functional": "r2SCAN", "self-consistent": false}}, "method": {"name": "magnetocrystalline anisotropy, for the crystal as relaxed in r²SCAN", "program": "dft"}, "caution": "The crystal's structure or ground state is in some doubt; see the notes after the results.", "structure": {"cell": {"a": 3.163, "c": 7.942}, "sites": [["Sc", "1a", 0, 0, 0], ["Hf", "1a", 0, 0, 0.4574], ["Zn", "1b", 0.5, 0.5, 0.233], ["In", "1b", 0.5, 0.5, 0.7294]], "relaxed_in": "r²SCAN", "starting_structure": "a calculated one from the Alexandria database"}, "ground_state": {"method": "r²SCAN", "program": "dft", "energy_above_hull_meV_per_atom": 65, "magnetic_order": "ferromagnetic", "kind_of_order_is_decided_in_this_method": false}, "notes_on_the_results": {"notes": ["The anisotropy is not settled, since the spins' response to spin–orbit coupling could not be solved.", "The remaining notes are on the crystal's structure and ground state.", "The magnetic order is undecided, since the lowest states are too close to rank with confidence. DFT often gives a metal weak moments that the real one lacks, so this one's may not be real."]}, "run_times": {"this_calculation": ["r²SCAN single point with force-theorem magnetic anisotropy, stopped by an error (4 atoms, 486 k-points, spin-polarised): 23 s on 16 vCPUs (Intel Xeon)."]}}